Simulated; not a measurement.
{"subject": "A step of wet etching: the B–O bond of B(OH)F–OSi(OH)₃, attacked in water by H₃PO₄ with H₃O⁺, with 3 further water molecules", "context": "The cluster is a free molecule that stands for one site of borosilicate glass, with no lattice to hold it. The etchant is met in hot phosphoric acid. Clusters and etchants are crossed systematically, so this needn't be a workable etch, and one step's rate isn't a film's etch rate.", "cluster_smiles": "O[Si](O)(O)[O:2][B:1](O)F", "etchant_smiles": "[OH:3]P(O)(O)=O.[OH3+]", "numbered_atoms": "1 is the centre, 2 leaves it, and 3 or an atom like it attacks. Protons on N, O, S and halogens are free to move, so the names are of the starting forms.", "total_charge": 1, "method": {"search": "A learned potential (OrbMol-v2), with a correction for the solvent that we fitted to DFT, searched at random for the complexes, intermediates and saddles, with protons passing directly or by way of the other molecules. It kept only paths on which the named etchant breaks the named bond, though a water may bind the centre too, and which leave the cluster's other bonds whole. So an attack by another of the molecules, on another bond or on a capping group may be faster. Most of that search ran on a quicker network that we taught to copy the potential, which then refined the lowest. All structures are closed shells, so no path by way of radicals, or of the solid's own electrons and holes, was searched.", "structures_and_vibrations": "B3LYP-D4 in PySCF, in a C-PCM continuum of water with SMD's radii (but at least 2 Å for metals), then converged the lowest candidates, followed each saddle downhill to both its ends by relaxations in short steps, and gave the vibrations, by differences of its forces. Its basis is def2-SVP on H to F, and def2-TZVP on heavier atoms without the main groups' f functions, with diffuse functions on N, chalcogens and halogens. Every structure, vibration and energy here is from DFT or beyond. ", "energies": "Final energies are single points by PySCF, in the def2-TZVPD basis with density fitting, in SMD's continuum of water at 25 °C, with SMD18's radii for Br and I and at least 2 Å for each metal. Elements past Kr have def2's scalar-relativistic core potentials, and there is no other relativity, no spin–orbit coupling and no counterpoise correction. The second continuum is C-PCM, with 1.2 times the van der Waals radii (1.32 Å for H, and at least 2.4 Å for metals) and no surface tensions. The values in a vacuum are on the same structures. There most ions with two or more negative charges don't bind their last electrons, which only the basis holds in. CCSD(T) is a composite estimate of its basis limit in a vacuum, with ωB97M-V's solvation energy added: Hartree–Fock in quadruple zeta, MP2's correlation extrapolated from triple and quadruple zeta (both by PySCF), and Psi4's DLPNO-CCSD(T) less its local MP2 in triple zeta, with its normal cut-offs, but for a tight one on pairs and looser ones on triples. The bases are jun-cc-pV(n+d)Z for H, B to F and Al to Cl, cc-pwCVnZ for the d block, and aug-cc-pwCVnZ less its highest diffuse shell for the heavier p block, with core potentials from Cu on. The d block's outer cores and the heavier p block's d shells are correlated, and other cores are frozen. On 14 small reactions of ours, the local approximation was 0.014 eV (0.6% of their mean size) from canonical CCSD(T) on average, and at most 0.04 eV (3%), and bound every complex a little too weakly.", "charges_and_bond_orders": "Charges, Wiberg's bond orders (both in intrinsic atomic orbitals) and frontier levels are ωB97M-V's in SMD. Atoms are numbered by their lines in that point's own structure, and angles are in degrees.", "free_energies": "A free energy adds to each method's energy the zero-point and thermal terms of a rigid rotor and harmonic oscillator, with Grimme's free-rotor entropy for soft modes, at 1 mol/L. Each state is the lowest arrangement that was found for it, with no symmetry number or entropy of conformers, so values are for one bond. Changes of conformer and of hydrogen bonds, the moves of protons away from an intermediate's centre or within the reactants' and products' complexes, and a metal's uptake of water are all taken to be fast.", "barriers_and_rates": "The barrier is the largest rise in free energy along the path, from the separate reactants, their complex, or any intermediate that is reached before that rise's top. B3LYP-D4, with estimated thermal terms, judges which minima off the path are so reached. But where such a minimum seemed deep enough to raise the barrier, and its way in lay within about 30 kJ/mol of that top, ωB97M-V at 25 °C settles it for all methods. Every method's barrier is along the path that is lowest by ωB97M-V, which needn't be its own lowest. Rates are Eyring's, with no tunnelling or recrossing. The continuum is that of pure water at 25 °C at every temperature, which is a rough stand-in for a hot or concentrated bath, and its own entropy is counted in the energy. Bringing molecules together costs a gas's entropy here, so a barrier from the separate reactants probably grows too fast with temperature, by roughly 15 kJ/mol in 100 K, and these rates give no reliable activation energy."}, "known_errors": "These calculations missed their check against measurements, in every method. On 31 measured rates of molecules in water, ωB97M-V's barriers are 13 kJ/mol (17%) off on average, which is over a hundredfold in rate. It orders 49 of 53 clearly different pairs of molecules' rates rightly, but its differences are about as far off as the measured ones are large. Against 19 etch rates of Si, Ge and their compounds, each taken as one site's barrier, it's 27 kJ/mol (30%) off, and orders only 16 of 21 clear pairs rightly, so it doesn't predict selectivities. Its 22 activation energies are 30 kJ/mol (51%) too low on average. No molecule tested an oxidation, fluoride's attack on Si, or any bond of Si or Ge but Si–O, and nothing tested HfO₂, ZrO₂, a low-k film or any III–V compound but AlN. For four reactions of fluoroborates, ωB97M-V's barriers are 16 kJ/mol (17%) off on average. In our own tests, three new searches in place of the one, with an earlier and less thorough way of following them up, moved 102 barriers by 4 kJ/mol (6%) on average, 13 of them by over 10, and by at most 26. Converging and vibrating the structures again in a triple-zeta basis on every atom moved 21 smaller cases' barriers by 1.2 kJ/mol (1.4%) on average, and by at most 4. The forces leave out the grid's response. Adding it, on a finer grid, moved 34 structures' free energies by 0.3 kJ/mol on average (0.4% of a typical barrier), and by at most 3.", "separate_reactants": {"about": "The zero of every level is the cluster alone at 1 mol/L, and the etchant together with its waters at 1 mol/L, each in the continuum. That leaves out the coming together of H₃PO₄ and H₃O⁺ from a dilute bath, whose free energy is +10 kJ/mol by ωB97M-V at 1 mol/L, from three waters round each. The etchant's waters are arranged as in a further search, for forms with fewer hydrogen bonds, whose softer vibrations lower the free energy. ", "cluster": {"centre": "B2", "centre's_charge": 1.08, "centre's_neighbours": [{"atoms": "B2–O4", "group": "O(Si), which leaves", "length_ang": 1.362, "bond_order": 0.97, "charge": -0.88, "hydrogen_bonds_accepted": 0}, {"atoms": "B2–O1", "group": "OH", "length_ang": 1.352, "bond_order": 1.04, "charge": -0.75, "hydrogen_bonds_accepted": 0, "angle_from_the_leaving_atom": 126}, {"atoms": "B2–F3", "group": "F", "length_ang": 1.349, "bond_order": 0.84, "charge": -0.45, "hydrogen_bonds_accepted": 0, "angle_from_the_leaving_atom": 117}], "highest_filled_eV": -11.726, "lowest_empty_eV": 0.464}, "etchant_with_its_waters": {"molecules": "H₄PO₄⁺ + 4 H₂O", "highest_filled_eV": -12.009, "imaginary_modes_counted_as_real_per_cm": ["22i"]}}, "mechanism": "associative: the centre takes a new group, and the bond breaks afterwards", "lowest_path_found": [{"point": "the reactants' complex", "molecules": "BSiH₄O₅F + H₃PO₄ + H₃O⁺ + 3 H₂O", "free_energy_at_25_C_kJ_per_mol": {"ωB97M-V": 29.8, "PBE0-D3(BJ)": 20.1, "r²SCAN-D4": 21.6, "LC-ωPBE-D3(BJ)": 31.7, "ωB97M-V in C-PCM": 42.8}, "energy_without_thermal_terms_by_ωB97M-V_kJ_per_mol": -62.3, "centre": "B6", "centre's_charge": 1.07, "centre's_neighbours": [{"atoms": "B6–O5", "group": "O(Si), which leaves", "length_ang": 1.35, "bond_order": 1.0, "charge": -0.86, "hydrogen_bonds_accepted": 0}, {"atoms": "B6–O7", "group": "OH", "length_ang": 1.359, "bond_order": 1.02, "charge": -0.7, "hydrogen_bonds_accepted": 1, "angle_from_the_leaving_atom": 119}, {"atoms": "B6–F8", "group": "F", "length_ang": 1.349, "bond_order": 0.85, "charge": -0.44, "hydrogen_bonds_accepted": 0, "angle_from_the_leaving_atom": 121}]}, {"point": "saddle 1", "what": "Between the two ends of its descents, B6–O12 forms.", "unstable_mode_per_cm": "156i", "that_mode_mostly_changes": ["B6–O12"], "free_energy_at_25_C_kJ_per_mol": {"ωB97M-V": 45.1, "PBE0-D3(BJ)": 42.1, "r²SCAN-D4": 38.9, "LC-ωPBE-D3(BJ)": 51.5, "ωB97M-V in C-PCM": 55.3}, "energy_without_thermal_terms_by_ωB97M-V_kJ_per_mol": -54.7, "centre": "B6", "centre's_charge": 1.0, "centre's_neighbours": [{"atoms": "B6–O5", "group": "O(Si), which leaves", "length_ang": 1.375, "bond_order": 0.92, "charge": -0.87, "hydrogen_bonds_accepted": 0}, {"atoms": "B6–O7", "group": "OH", "length_ang": 1.383, "bond_order": 0.93, "charge": -0.72, "hydrogen_bonds_accepted": 1, "angle_from_the_leaving_atom": 116}, {"atoms": "B6–F8", "group": "F", "length_ang": 1.364, "bond_order": 0.81, "charge": -0.46, "hydrogen_bonds_accepted": 0, "angle_from_the_leaving_atom": 119}, {"atoms": "B6–O12", "group": "O(P)", "length_ang": 2.059, "bond_order": 0.26, "charge": -0.96, "hydrogen_bonds_accepted": 0, "angle_from_the_leaving_atom": 101}]}, {"point": "intermediate 1", "what": "an adduct", "molecules": "BSiH₆PO₉F⁻ + 2 H₃O⁺ + 2 H₂O", "free_energy_at_25_C_kJ_per_mol": {"ωB97M-V": 27.8, "PBE0-D3(BJ)": 21.4, "r²SCAN-D4": 16.5, "LC-ωPBE-D3(BJ)": 25.4, "ωB97M-V in C-PCM": 55.2}, "energy_without_thermal_terms_by_ωB97M-V_kJ_per_mol": -71.9, "centre": "B6", "centre's_charge": 0.95, "centre's_neighbours": [{"atoms": "B6–O5", "group": "O(Si), which leaves", "length_ang": 1.469, "bond_order": 0.74, "charge": -0.89, "hydrogen_bonds_accepted": 1}, {"atoms": "B6–O7", "group": "OH", "length_ang": 1.465, "bond_order": 0.76, "charge": -0.7, "hydrogen_bonds_accepted": 1, "angle_from_the_leaving_atom": 111}, {"atoms": "B6–F8", "group": "F", "length_ang": 1.409, "bond_order": 0.74, "charge": -0.5, "hydrogen_bonds_accepted": 0, "angle_from_the_leaving_atom": 110}, {"atoms": "B6–O12", "group": "O(P)", "length_ang": 1.49, "bond_order": 0.71, "charge": -0.85, "hydrogen_bonds_accepted": 0, "angle_from_the_leaving_atom": 111}]}, {"point": "saddle 2", "what": "Between the two ends of its descents, B6–O5 breaks and H25 moves from O16 to O5.", "unstable_mode_per_cm": "58i", "that_mode_mostly_changes": ["O5–B6"], "free_energy_at_25_C_kJ_per_mol": {"ωB97M-V": 58.7, "PBE0-D3(BJ)": 56.7, "r²SCAN-D4": 54.2, "LC-ωPBE-D3(BJ)": 63.1, "ωB97M-V in C-PCM": 64.1}, "energy_without_thermal_terms_by_ωB97M-V_kJ_per_mol": -26.7, "centre": "B6", "centre's_charge": 1.03, "centre's_neighbours": [{"atoms": "B6–O5", "group": "OH(Si), which leaves", "length_ang": 2.204, "bond_order": 0.17, "charge": -0.87, "hydrogen_bonds_accepted": 0}, {"atoms": "B6–O7", "group": "OH", "length_ang": 1.355, "bond_order": 1.03, "charge": -0.74, "hydrogen_bonds_accepted": 0, "angle_from_the_leaving_atom": 98}, {"atoms": "B6–F8", "group": "F", "length_ang": 1.35, "bond_order": 0.83, "charge": -0.45, "hydrogen_bonds_accepted": 0, "angle_from_the_leaving_atom": 93}, {"atoms": "B6–O12", "group": "O(P)", "length_ang": 1.395, "bond_order": 0.86, "charge": -0.83, "hydrogen_bonds_accepted": 0, "angle_from_the_leaving_atom": 96}]}, {"point": "the products' complex", "molecules": "BH₆PO₆F⁺ + SiH₄O₄ + 3 H₂O", "free_energy_at_25_C_kJ_per_mol": {"ωB97M-V": 40.0, "PBE0-D3(BJ)": 37.1, "r²SCAN-D4": 36.6, "LC-ωPBE-D3(BJ)": 40.7, "ωB97M-V in C-PCM": 52.5}, "energy_without_thermal_terms_by_ωB97M-V_kJ_per_mol": -52.2, "centre": "B6", "centre's_charge": 0.99, "centre's_neighbours": [{"atoms": "B6–O5", "group": "OH(Si), which leaves", "length_ang": 4.651, "bond_order": 0, "charge": -0.89, "hydrogen_bonds_accepted": 1}, {"atoms": "B6–O7", "group": "OH", "length_ang": 1.396, "bond_order": 0.93, "charge": -0.81, "hydrogen_bonds_accepted": 0}, {"atoms": "B6–F8", "group": "F", "length_ang": 1.399, "bond_order": 0.75, "charge": -0.5, "hydrogen_bonds_accepted": 0}, {"atoms": "B6–O13", "group": "O(P)", "length_ang": 1.491, "bond_order": 0.69, "charge": -0.85, "hydrogen_bonds_accepted": 0}, {"atoms": "B6–O14", "group": "OH₂", "length_ang": 1.565, "bond_order": 0.57, "charge": -0.59, "hydrogen_bonds_accepted": 0}], "imaginary_modes_counted_as_real_per_cm": ["38i"]}], "barrier": {"at_25_C_kJ_per_mol": {"ωB97M-V": 58.7, "PBE0-D3(BJ)": 56.7, "r²SCAN-D4": 54.2, "LC-ωPBE-D3(BJ)": 63.1, "ωB97M-V in C-PCM": 64.1}, "range_over_the_methods_kJ_per_mol": 9.9, "that_range_as_percent_of_ωB97M-V's_barrier": 17, "by_ωB97M-V_it_runs": "from the separate reactants to saddle 2", "its_parts_by_ωB97M-V_kJ_per_mol": {"energy_in_a_vacuum": -24.0, "the_continuum": -2.7, "zero_point_energy": 17.6, "thermal_enthalpy": -7.0, "minus_T_times_entropy": 74.9}, "the_same_rise_by_the_structures'_B3LYP-D4_kJ_per_mol": 39.6}, "rates": [{"celsius": 25, "barrier_by_ωB97M-V_kJ_per_mol": 58.7, "log10_of_the_rate_per_second_with_1_mol_per_L_of_etchant_with_its_parts_together": {"ωB97M-V": 2.5, "PBE0-D3(BJ)": 2.9, "r²SCAN-D4": 3.3, "LC-ωPBE-D3(BJ)": 1.7, "ωB97M-V in C-PCM": 1.6}}, {"celsius": 80, "barrier_by_ωB97M-V_kJ_per_mol": 71.9, "log10_of_the_rate_per_second_with_1_mol_per_L_of_etchant_with_its_parts_together": {"ωB97M-V": 2.2, "PBE0-D3(BJ)": 2.5, "r²SCAN-D4": 2.9, "LC-ωPBE-D3(BJ)": 1.6, "ωB97M-V in C-PCM": 1.4}}, {"celsius": 160, "barrier_by_ωB97M-V_kJ_per_mol": 90.8, "log10_of_the_rate_per_second_with_1_mol_per_L_of_etchant_with_its_parts_together": {"ωB97M-V": 2.0, "PBE0-D3(BJ)": 2.3, "r²SCAN-D4": 2.6, "LC-ωPBE-D3(BJ)": 1.5, "ωB97M-V in C-PCM": 1.4}}], "another_path": {"mechanism": "associative: the centre takes a new group, and the bond breaks afterwards", "points": ["the reactants' complex", "saddle 1", "intermediate 1", {"point": "saddle 3", "what": "Between the two ends of its descents, H31 moves from O16 to O5.", "unstable_mode_per_cm": "415i", "that_mode_mostly_changes": ["O16–H31", "O5–H31"], "free_energy_at_25_C_kJ_per_mol": {"ωB97M-V": 39.7, "PBE0-D3(BJ)": 33.5, "r²SCAN-D4": 30.8, "LC-ωPBE-D3(BJ)": 39.4, "ωB97M-V in C-PCM": 59.4}, "energy_without_thermal_terms_by_ωB97M-V_kJ_per_mol": -57.1, "note": "By ωB97M-V, with the thermal terms, it lies under a neighbouring minimum, and so is no barrier from that side.", "centre": "B6", "centre's_charge": 0.96, "centre's_neighbours": [{"atoms": "B6–O5", "group": "OH(Si), which leaves", "length_ang": 1.528, "bond_order": 0.63, "charge": -0.8, "hydrogen_bonds_accepted": 0}, {"atoms": "B6–O7", "group": "OH", "length_ang": 1.421, "bond_order": 0.87, "charge": -0.78, "hydrogen_bonds_accepted": 0, "angle_from_the_leaving_atom": 107}, {"atoms": "B6–F8", "group": "F", "length_ang": 1.406, "bond_order": 0.74, "charge": -0.5, "hydrogen_bonds_accepted": 0, "angle_from_the_leaving_atom": 108}, {"atoms": "B6–O13", "group": "O(P)", "length_ang": 1.49, "bond_order": 0.71, "charge": -0.85, "hydrogen_bonds_accepted": 0, "angle_from_the_leaving_atom": 108}], "other_changing_bonds": [{"atoms": "O5–H31", "length_ang": 1.154, "bond_order": 0.46}, {"atoms": "O16–H31", "length_ang": 1.27, "bond_order": 0.36}]}, {"point": "intermediate 2", "what": "an adduct", "molecules": "BSiH₇PO₉F + H₃O⁺ + 3 H₂O", "free_energy_at_25_C_kJ_per_mol": {"ωB97M-V": 43.5, "PBE0-D3(BJ)": 38.8, "r²SCAN-D4": 36.6, "LC-ωPBE-D3(BJ)": 44.6, "ωB97M-V in C-PCM": 64.3}, "energy_without_thermal_terms_by_ωB97M-V_kJ_per_mol": -60.7, "centre": "B6", "centre's_charge": 0.97, "centre's_neighbours": [{"atoms": "B6–O5", "group": "OH(Si), which leaves", "length_ang": 1.585, "bond_order": 0.55, "charge": -0.77, "hydrogen_bonds_accepted": 0}, {"atoms": "B6–O7", "group": "OH", "length_ang": 1.405, "bond_order": 0.9, "charge": -0.78, "hydrogen_bonds_accepted": 0, "angle_from_the_leaving_atom": 110}, {"atoms": "B6–F8", "group": "F", "length_ang": 1.395, "bond_order": 0.75, "charge": -0.5, "hydrogen_bonds_accepted": 0, "angle_from_the_leaving_atom": 106}, {"atoms": "B6–O13", "group": "O(P)", "length_ang": 1.475, "bond_order": 0.73, "charge": -0.85, "hydrogen_bonds_accepted": 0, "angle_from_the_leaving_atom": 105}]}, {"point": "saddle 4", "what": "Between the two ends of its descents, B6–O5 breaks.", "unstable_mode_per_cm": "105i", "that_mode_mostly_changes": ["O5–B6"], "free_energy_at_25_C_kJ_per_mol": {"ωB97M-V": 62.5, "PBE0-D3(BJ)": 59.4, "r²SCAN-D4": 56.4, "LC-ωPBE-D3(BJ)": 70.7, "ωB97M-V in C-PCM": 74.8}, "energy_without_thermal_terms_by_ωB97M-V_kJ_per_mol": -41.3, "centre": "B6", "centre's_charge": 1.03, "centre's_neighbours": [{"atoms": "B6–O5", "group": "OH(Si), which leaves", "length_ang": 2.167, "bond_order": 0.2, "charge": -0.86, "hydrogen_bonds_accepted": 0}, {"atoms": "B6–O7", "group": "OH", "length_ang": 1.364, "bond_order": 0.99, "charge": -0.73, "hydrogen_bonds_accepted": 1, "angle_from_the_leaving_atom": 99}, {"atoms": "B6–F8", "group": "F", "length_ang": 1.349, "bond_order": 0.84, "charge": -0.45, "hydrogen_bonds_accepted": 0, "angle_from_the_leaving_atom": 95}, {"atoms": "B6–O13", "group": "O(P)", "length_ang": 1.394, "bond_order": 0.86, "charge": -0.82, "hydrogen_bonds_accepted": 0, "angle_from_the_leaving_atom": 96}]}, "the products' complex"], "barrier_at_25_C_kJ_per_mol": {"ωB97M-V": 62.5, "PBE0-D3(BJ)": 59.4, "r²SCAN-D4": 56.4, "LC-ωPBE-D3(BJ)": 70.7, "ωB97M-V in C-PCM": 74.8}}, "other_minima": [{"point": "intermediate 3", "what": "an adduct", "molecules": "BSiH₇PO₉F + H₃O⁺ + 3 H₂O", "free_energy_at_25_C_kJ_per_mol": {"ωB97M-V": 21.8, "PBE0-D3(BJ)": 15.4, "r²SCAN-D4": 14.7, "LC-ωPBE-D3(BJ)": 22.5, "ωB97M-V in C-PCM": 37.1}, "energy_without_thermal_terms_by_ωB97M-V_kJ_per_mol": -86.8, "centre": "B6", "centre's_charge": 0.98, "centre's_neighbours": [{"atoms": "B6–O5", "group": "O(Si), which leaves", "length_ang": 1.412, "bond_order": 0.84, "charge": -0.9, "hydrogen_bonds_accepted": 0}, {"atoms": "B6–O7", "group": "OH₂", "length_ang": 1.542, "bond_order": 0.61, "charge": -0.6, "hydrogen_bonds_accepted": 0, "angle_from_the_leaving_atom": 110}, {"atoms": "B6–F8", "group": "F", "length_ang": 1.401, "bond_order": 0.74, "charge": -0.51, "hydrogen_bonds_accepted": 0, "angle_from_the_leaving_atom": 111}, {"atoms": "B6–O12", "group": "O(P)", "length_ang": 1.475, "bond_order": 0.73, "charge": -0.86, "hydrogen_bonds_accepted": 0, "angle_from_the_leaving_atom": 115}]}], "net_reaction": {"about": "That bond's reaction with the neutral reagent, between separate molecules in the continuum with no explicit water, each at 1 mol/L but for water, which is pure. Against eight measured equilibria, ωB97M-V's net reactions are 28 kJ/mol (109%) too favourable for the four in which HF replaces a borate's OH, and 6 (47%) off on average for the rest.", "smiles": "O=P(O)(O)O + OB(F)O[Si](O)(O)O >> O=P(O)(O)OB(O)F + O[Si](O)(O)O", "free_energy_at_25_C_kJ_per_mol": {"ωB97M-V": 7.8, "PBE0-D3(BJ)": 7.7, "r²SCAN-D4": 7.3, "LC-ωPBE-D3(BJ)": 8.1, "CCSD(T)": 7.9, "ωB97M-V in C-PCM": 10.1}, "energy_without_thermal_terms_by_ωB97M-V_kJ_per_mol": 10.2}, "other_saddles_or_held_points": {"about": "These are the structures' own B3LYP-D4 energies, with no thermal terms, above the reactants' complex. None is on the paths above.", "list": [{"between": ["intermediate 3", "intermediate 1"], "is_a_saddle": true, "energy_kJ_per_mol": -4.6, "changing_bonds_ang": ["O–H 1.26", "O–H 1.17"]}]}, "starts_in_the_search": 9587, "series": ["B–OSi(OH)₃, with OH or F on the centre, in which what changes is the number of F groups on the centre", "B(OH)F–OSi(OH)₃ with each etchant"], "structures_ang": {"the separate cluster": ["O 2.214 0.221 0.915", "B 1.408 1.236 0.529", "F 1.891 2.487 0.670", "O 0.155 1.106 0.010", "Si -0.837 -0.156 -0.343", "O -2.262 -0.012 0.423", "O 0.053 -1.451 0.114", "O -1.266 -0.151 -1.909", "H 1.799 -0.653 0.785", "H -2.289 -0.008 1.391", "H -0.277 -2.356 0.008", "H -0.589 -0.264 -2.593"], "the reactants' complex": ["O -1.102 -1.561 -1.047", "Si 0.008 -1.026 -2.131", "O 0.380 -2.112 -3.282", "O -0.565 0.324 -2.821", "O 1.400 -0.722 -1.322", "B 2.480 -1.340 -0.799", "O 3.370 -0.622 -0.065", "F 2.677 -2.660 -0.995", "O -3.786 2.277 0.345", "P -2.540 1.309 0.300", "O -3.092 -0.005 -0.348", "O -1.491 1.862 -0.715", "O -2.023 1.176 1.690", "O -0.128 -2.519 1.261", "O 0.023 -0.148 2.400", "O 0.600 2.993 0.041", "O 2.041 1.203 1.539", "H -0.776 -2.003 -0.217", "H -0.292 -2.389 -3.924", "H -0.954 0.988 -2.211", "H 4.117 -1.129 0.292", "H -4.203 2.479 -0.512", "H -2.378 -0.661 -0.628", "H -0.634 2.357 -0.346", "H 0.720 -2.988 1.173", "H 0.003 -1.060 1.970", "H -0.707 -3.122 1.756", "H 0.848 0.359 2.073", "H -0.810 0.374 2.094", "H 1.149 2.382 0.593", "H 0.436 3.773 0.595", "H 2.595 1.582 2.241", "H 2.631 0.627 1.001"], "saddle 1": ["O 1.111 -0.916 2.750", "Si -0.201 -0.100 2.198", "O -1.368 0.103 3.313", "O 0.167 1.433 1.766", "O -0.653 -0.985 0.919", "B -1.762 -1.369 0.204", "O -1.529 -2.098 -0.948", "F -2.940 -1.566 0.864", "O -1.494 2.720 0.131", "P -1.759 1.709 -1.040", "O -2.655 2.526 -2.048", "O -2.367 0.423 -0.608", "O -0.402 1.558 -1.804", "O 1.947 1.737 -0.205", "O 0.305 -0.841 -2.454", "O 2.509 -0.659 -1.075", "O 2.613 -2.268 0.877", "H 1.608 -0.573 3.509", "H -1.791 -0.670 3.715", "H 0.940 1.569 1.154", "H 0.330 -1.105 -3.388", "H -0.926 2.334 0.860", "H -3.569 2.696 -1.754", "H 2.185 -3.117 0.684", "H 2.391 0.272 -0.695", "H 1.263 1.985 -0.861", "H 2.620 2.437 -0.225", "H -0.163 0.624 -2.136", "H -0.371 -1.413 -2.003", "H 1.684 -0.825 -1.638", "H 2.528 -1.339 -0.286", "H -2.335 -2.419 -1.381", "H 2.086 -1.864 1.606"], "intermediate 1": ["O 4.057 0.066 -0.113", "Si 2.535 0.219 -0.671", "O 2.264 1.781 -1.052", "O 2.488 -0.798 -1.949", "O 1.385 -0.195 0.435", "B 0.942 -1.535 0.841", "O 0.333 -1.501 2.173", "F 2.029 -2.432 0.821", "O -0.424 -0.631 -2.166", "P -1.137 -1.413 -1.021", "O -1.774 -2.613 -1.826", "O -0.082 -2.069 -0.100", "O -2.153 -0.596 -0.278", "O -2.006 -0.779 2.279", "O -0.278 1.926 -2.125", "O 0.133 1.689 1.615", "O -1.829 2.049 0.085", "H 4.362 0.637 0.608", "H 1.386 1.992 -1.446", "H 1.606 -0.959 -2.329", "H -0.451 0.395 -2.174", "H -0.169 1.354 2.479", "H -2.199 -3.301 -1.284", "H -2.596 2.562 0.384", "H -2.129 1.117 -0.070", "H -0.964 -1.103 2.306", "H -2.565 -1.489 2.642", "H -0.499 2.404 -2.940", "H -0.912 2.225 -1.431", "H 0.648 0.923 1.150", "H -0.715 1.889 1.035", "H -2.199 -0.709 1.279", "H 0.911 -1.104 2.843"], "saddle 2": ["O -2.593 -0.824 -2.187", "Si -1.781 -0.097 -0.975", "O -1.863 -0.940 0.438", "O -2.375 1.389 -0.627", "O -0.221 -0.004 -1.390", "B 1.111 1.745 -1.246", "O 2.282 1.124 -1.529", "F 0.428 2.440 -2.182", "O 2.723 2.525 1.669", "P 1.413 1.669 1.463", "O 1.808 0.239 1.548", "O 0.790 2.075 0.071", "O 0.377 2.158 2.496", "O 1.341 -3.611 0.172", "O 0.281 -1.768 1.674", "O 1.126 -2.084 -2.151", "O -2.016 2.492 1.858", "H -3.550 -0.966 -2.121", "H -2.714 -1.167 0.845", "H -2.495 2.045 -1.332", "H 2.454 1.013 -2.476", "H 2.601 3.492 1.672", "H 0.909 -0.948 1.634", "H 2.250 -3.845 0.429", "H 0.291 -0.821 -1.697", "H -0.633 2.273 2.214", "H 0.850 -4.450 0.176", "H 0.696 -2.507 1.115", "H -0.576 -1.488 1.223", "H 1.221 -2.691 -1.382", "H 0.664 -2.600 -2.830", "H -2.611 2.022 2.464", "H -2.189 2.110 0.964"], "the products' complex": ["O -1.208 2.328 -0.813", "Si -1.616 2.086 0.767", "O -1.909 3.503 1.505", "O -0.349 1.248 1.353", "O -2.942 1.154 0.961", "B -0.336 -0.885 -2.306", "O -1.697 -1.147 -2.144", "F 0.218 -1.431 -3.468", "O 2.958 -1.379 -1.068", "P 1.690 -0.985 -0.306", "O 1.762 0.545 -0.024", "O 1.629 -1.787 1.019", "O 0.451 -1.337 -1.123", "O -0.132 0.656 -2.496", "O 5.244 -0.901 -0.150", "O -0.534 -1.242 2.288", "O -2.518 -1.545 0.507", "H -1.650 3.024 -1.325", "H -1.289 4.244 1.422", "H -0.477 0.399 1.860", "H -1.965 -1.306 -1.213", "H 3.899 -1.168 -0.655", "H 0.980 0.915 0.499", "H -0.697 -1.538 3.197", "H -0.548 1.276 -1.814", "H 0.771 0.966 -2.687", "H 5.383 -1.311 0.720", "H 0.789 -1.636 1.590", "H 5.377 0.051 -0.005", "H -1.308 -1.529 1.732", "H -3.832 1.536 0.891", "H -3.263 -2.157 0.612", "H -2.880 -0.647 0.676"], "saddle 3": ["O -1.579 -1.971 1.427", "Si -2.071 -0.914 0.320", "O -2.324 0.547 1.026", "O -3.386 -1.452 -0.468", "O -0.889 -0.741 -0.850", "B -0.948 0.263 -2.001", "O -1.910 1.242 -1.635", "F -1.264 -0.442 -3.176", "O 0.871 2.559 -0.431", "P 1.507 1.452 -1.332", "O 2.467 2.217 -2.318", "O 2.322 0.452 -0.566", "O 0.425 0.799 -2.218", "O -0.067 1.811 1.910", "O 1.927 0.164 1.960", "O 1.193 -1.971 -0.797", "O 1.040 -2.264 1.982", "H -0.638 -2.054 1.726", "H -2.525 1.241 0.367", "H -4.247 -1.476 -0.024", "H -2.102 1.863 -2.352", "H 0.487 2.292 0.464", "H 2.044 2.833 -2.942", "H 1.817 -1.195 -0.799", "H -0.939 1.371 1.753", "H -0.203 2.487 2.593", "H 1.128 0.778 2.090", "H 1.601 -0.795 2.062", "H 2.164 0.278 0.973", "H 1.367 -2.489 -1.601", "H 0.062 -1.395 -0.844", "H 1.303 -2.564 1.089", "H 1.366 -2.926 2.614"], "intermediate 2": ["O -3.496 -1.333 -0.388", "Si -2.091 -0.989 0.337", "O -1.592 -2.237 1.228", "O -2.279 0.415 1.149", "O -0.871 -0.659 -0.771", "B -0.950 0.304 -2.028", "O -1.912 1.303 -1.801", "F -1.313 -0.503 -3.106", "O 0.864 2.642 -0.610", "P 1.523 1.488 -1.434", "O 2.451 2.200 -2.487", "O 2.361 0.559 -0.614", "O 0.433 0.761 -2.258", "O -0.135 1.966 1.704", "O 1.842 0.304 1.898", "O 1.276 -1.952 -0.737", "O 1.007 -2.150 1.971", "H -3.634 -2.196 -0.810", "H -0.683 -2.245 1.623", "H -3.046 0.540 1.731", "H -1.643 1.970 -1.154", "H 0.451 2.410 0.286", "H 2.000 2.757 -3.148", "H 1.886 -1.179 -0.808", "H -0.305 2.661 2.360", "H -0.983 1.472 1.571", "H 1.047 0.930 1.977", "H 1.512 -0.652 2.023", "H 2.123 0.388 0.919", "H 1.452 -2.526 -1.499", "H -0.014 -1.273 -0.778", "H 1.303 -2.398 1.066", "H 1.416 -2.778 2.588"], "saddle 4": ["O -1.649 -1.788 1.658", "Si -2.113 -0.903 0.385", "O -2.184 0.686 0.818", "O -3.636 -1.296 -0.052", "O -1.109 -1.062 -0.904", "B -0.953 0.468 -2.430", "O -1.865 1.359 -1.948", "F -1.262 -0.354 -3.454", "O 0.689 2.543 -0.526", "P 1.427 1.460 -1.361", "O 2.236 2.245 -2.459", "O 2.253 0.517 -0.554", "O 0.413 0.692 -2.266", "O -0.057 1.916 1.889", "O 1.923 0.262 1.999", "O 1.331 -2.095 -0.634", "O 1.014 -2.135 2.026", "H -0.692 -1.923 1.871", "H -2.231 1.290 0.052", "H -3.808 -2.174 -0.423", "H -2.757 1.231 -2.309", "H 0.413 2.328 0.428", "H 2.982 2.776 -2.127", "H 1.834 -1.254 -0.728", "H -0.238 2.620 2.532", "H -0.916 1.464 1.684", "H 1.134 0.888 2.125", "H 1.583 -0.698 2.117", "H 2.142 0.357 1.010", "H 1.687 -2.711 -1.292", "H -0.223 -1.518 -0.821", "H 1.389 -2.821 2.602", "H 1.243 -2.371 1.091"], "intermediate 3": ["O -0.537 1.840 2.300", "Si -0.197 0.225 2.409", "O 1.367 -0.067 2.035", "O -0.344 -0.348 3.925", "O -1.228 -0.452 1.397", "B -1.829 -0.883 0.195", "O -0.863 -1.795 -0.588", "F -2.974 -1.651 0.445", "O -1.855 2.562 0.159", "P -1.643 1.604 -1.062", "O -2.581 2.189 -2.183", "O -2.222 0.205 -0.721", "O -0.244 1.571 -1.576", "O 2.088 1.168 -0.270", "O 0.294 -0.801 -2.719", "O 2.507 -1.086 -1.413", "O 1.440 -2.404 0.563", "H -0.008 2.493 2.785", "H 1.725 0.434 1.257", "H -1.223 -0.407 4.329", "H -0.526 -1.456 -1.475", "H -1.341 2.350 0.999", "H -3.532 2.229 -1.976", "H 1.698 -3.272 0.912", "H 2.483 -0.155 -0.978", "H 1.241 1.436 -0.715", "H 2.692 1.925 -0.321", "H 0.105 0.153 -2.525", "H 0.073 -0.969 -3.648", "H 1.730 -1.060 -2.067", "H 2.208 -1.715 -0.677", "H -0.056 -2.117 -0.083", "H 1.552 -1.744 1.287"]}, "run_times": ["search by a learned potential (OrbMol-v2) plus a model of solvation (33 atoms): 1,039 s on 32 vCPUs (AMD EPYC).", "convergence of saddles, with the descents to their ends, by B3LYP-D4 in C-PCM water, in PySCF, 5 runs (33 atoms): 974 to 1,992 s each on 16 vCPUs (AMD EPYC, Intel Xeon).", "relaxation of the lowest candidates by B3LYP-D4 in C-PCM water, in PySCF, 7 runs (33 atoms): 67 to 1,083 s each on 16 vCPUs (AMD EPYC).", "vibrations by B3LYP-D4 in C-PCM water, in PySCF, 9 runs (33 atoms): 897 to 2,454 s each on 32 vCPUs (AMD EPYC, Intel Xeon).", "def2-TZVPD single points in PySCF, in four functionals in SMD water, and in ωB97M-V also in C-PCM and a vacuum, 10 runs (33 atoms): 1,322 to 2,415 s each on 8 vCPUs (AMD EPYC, Intel Xeon).", "search by a learned potential (OrbMol-v2) plus a model of solvation, 4 runs (11 to 21 atoms): 67 to 1,065 s each on 16 vCPUs (AMD EPYC, Intel Xeon).", "relaxation of the lowest candidates by B3LYP-D4 in C-PCM water, in PySCF, 4 runs (8 to 12 atoms): 57 to 188 s each on 4 vCPUs (AMD EPYC).", "vibrations by B3LYP-D4 in C-PCM water, in PySCF, 4 runs (8 to 12 atoms): 62 to 260 s each on 4 vCPUs (AMD EPYC).", "relaxation of the lowest candidates by B3LYP-D4 in C-PCM water, in PySCF, 2 runs (21 atoms): 169 to 338 s each on 8 vCPUs (AMD EPYC).", "vibrations by B3LYP-D4 in C-PCM water, in PySCF, 2 runs (21 atoms): 319 to 357 s each on 16 vCPUs (AMD EPYC, Intel Xeon).", "def2-TZVPD single points in PySCF, in four functionals in SMD water, and in ωB97M-V also in C-PCM and a vacuum, 6 runs (8 to 21 atoms): 118 to 501 s each on 4 vCPUs (AMD EPYC, Intel Xeon).", "search by a learned potential (OrbMol-v2) plus a model of solvation, 2 runs (8 to 9 atoms): 161 to 208 s each on 4 vCPUs (AMD EPYC)."]}